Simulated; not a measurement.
{"series": "A metal's adatom takes a ligand from the terrace and desorbs (the metal and its face: Ta on Ta(110); the atoms of that element that it already has: 1; its other ligands, which are O atoms: 1; the atoms of that element on the cell's terrace: 4)", "what_changes": "the element that it takes", "about": "These values are gathered from the members' own records, and the series may have further members that aren't given here. A pair of members is compared in the methods that have both. The methods disagree on it if two put it in opposite orders, each by more than any stated margin, and it's otherwise too close to tell if one is within that margin. Signs are counted likewise. A percentage is null where the mean size is within the margin. Agreement between methods doesn't show that they're right.", "quantities": [{"quantity": "the barrier to the ligand's uptake, from the lowest earlier minimum, in eV"}, {"quantity": "the reaction energy of the ligand's uptake, to the lowest adsorbed product found, in eV", "methods_and_checks": ["Plane-wave PAW DFT on slabs in the DFT code, with no zero-point terms. A learned potential proposed the structures, r²SCAN+rVV10 converged them, and any other method is a single point on those. This sort of step hasn't been checked against measurements. In a related check of 14 measured bonds of H, O, Cl and I atoms to metals, r²SCAN+rVV10 overbound by a mean 12% (28% in the four with a halogen), where RPBE erred by 5%. RPBE has no dispersion term, so can put a state that dispersion binds, as it does a large adsorbed molecule, far too high. The methods' agreement is therefore also counted without it."], "agreement": {"margin": 0.03, "all methods but RPBE": {"on_each_pair's_order": {"agree": 1, "disagree": 0}}, "all methods": {"on_each_pair's_order": {"agree": 1, "disagree": 0}}, "rev-vdW-DF2 against r²SCAN+rVV10": {"on_each_pair's_order": {"agree": 1, "disagree": 0}, "mean_difference": -0.065, "mean_absolute_difference_as_percent_of_the_mean_size": 22.8}, "RPBE against r²SCAN+rVV10": {"on_each_pair's_order": {"agree": 1, "disagree": 0}, "mean_difference": -0.075, "mean_absolute_difference_as_percent_of_the_mean_size": 68.4}}}, {"quantity": "the desorption energy of the lowest adsorbed product found, in eV", "methods_and_checks": ["Plane-wave PAW DFT on slabs in the DFT code, with no zero-point terms. A learned potential proposed the structures, r²SCAN+rVV10 converged them, and any other method is a single point on those. This sort of step hasn't been checked against measurements. In a related check of 14 measured bonds of H, O, Cl and I atoms to metals, r²SCAN+rVV10 overbound by a mean 12% (28% in the four with a halogen), where RPBE erred by 5%. RPBE has no dispersion term, so can put a state that dispersion binds, as it does a large adsorbed molecule, far too high. The methods' agreement is therefore also counted without it."], "agreement": {"margin": 0.03, "all methods but RPBE": {"on_each_pair's_order": {"agree": 1, "disagree": 0}}, "all methods": {"on_each_pair's_order": {"agree": 0, "disagree": 1}}, "rev-vdW-DF2 against r²SCAN+rVV10": {"on_each_pair's_order": {"agree": 1, "disagree": 0}, "mean_difference": -0.54, "mean_absolute_difference_as_percent_of_the_mean_size": 10.4}, "RPBE against r²SCAN+rVV10": {"on_each_pair's_order": {"agree": 0, "disagree": 1}, "mean_difference": -1.82, "mean_absolute_difference_as_percent_of_the_mean_size": 35.1}}}, {"quantity": "the reaction energy, to the product in the gas, in eV", "methods_and_checks": ["Plane-wave PAW DFT on slabs in the DFT code, with no zero-point terms. A learned potential proposed the structures, r²SCAN+rVV10 converged them, and any other method is a single point on those. This sort of step hasn't been checked against measurements. In a related check of 14 measured bonds of H, O, Cl and I atoms to metals, r²SCAN+rVV10 overbound by a mean 12% (28% in the four with a halogen), where RPBE erred by 5%. RPBE has no dispersion term, so can put a state that dispersion binds, as it does a large adsorbed molecule, far too high. The methods' agreement is therefore also counted without it."], "agreement": {"margin": 0.03, "all methods but RPBE": {"on_each_pair's_order": {"agree": 1, "disagree": 0}}, "all methods": {"on_each_pair's_order": {"agree": 1, "disagree": 0}}, "rev-vdW-DF2 against r²SCAN+rVV10": {"on_each_pair's_order": {"agree": 1, "disagree": 0}, "mean_difference": -0.6, "mean_absolute_difference_as_percent_of_the_mean_size": 11.0}, "RPBE against r²SCAN+rVV10": {"on_each_pair's_order": {"agree": 1, "disagree": 0}, "mean_difference": -1.88, "mean_absolute_difference_as_percent_of_the_mean_size": 34.5}}}]}